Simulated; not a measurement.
{"formula": "HfNF", "space_group": "Pmmn", "property": "relaxed structure and formation energy", "method": {"name": "r²SCAN+rVV10", "program": "dft", "known_error": "On layered crystals in our tests, it missed measured formation enthalpies by 0.08 eV per atom and volumes by 1.9% on average; but in 131 F-rich crystals, r²SCAN+rVV10, mostly without a U, made every volume smaller than the measured one, by 6% on average. Its competing phases and elements may have used any of our builds. Put on one zero, their energies agreed within 0.13 meV per atom in nine of ten, but about one magnetic run in fifty ended in another state."}, "notes": ["A learned potential took the relaxation's first steps, and DFT finished it. No distortion of lower symmetry was looked for, except any that an order of spins or orbitals brings, so the crystal may be unstable against one.", "The values with spin–orbit coupling rest on a further run, with no atom moved. All the others leave it out.", "The hull is built from a list of measured and predicted phases of these elements, in the same method. Most of those were relaxed by a learned potential and then loosely by DFT, which in a few left the potential's cell as it was.", "In our tests the cohesive energies of 22 transition metals missed by 0.4 eV per atom on average, and a compound carries its elements' errors in proportion.", "The formation energy is relative to hcp Hf, N₂ molecules and F₂ molecules.", "The gap in r²SCAN+rVV10 is typically 20 to 30% too narrow, by our tests."], "structure": {"origin_choice": 2, "cell": {"a": 3.335, "b": 4.088, "c": 5.667}, "sites": [["Hf", "2a", 0.25, 0.25, 0.1631], ["N", "2b", 0.25, 0.75, 0.0693], ["F", "2b", 0.25, 0.75, 0.588]], "relaxed_in": "r²SCAN+rVV10", "before_relaxation": {"source": "a calculated one from the Alexandria database", "space_group": "Pmmn", "origin_choice": 2, "cell": {"a": 3.326, "b": 4.152, "c": 6.164}, "sites": [["Hf", "2a", 0.25, 0.25, 0.1473], ["N", "2b", 0.25, 0.75, 0.0703], ["F", "2b", 0.25, 0.75, 0.6247]]}}, "values": {"formation_energy_eV_per_atom": -2.813, "energy_above_hull_meV_per_atom": 85, "cohesive_energy_eV_per_atom": 6.94, "band_gap_eV": 2.69, "gap_is_direct": true, "least_direct_gap_eV": 2.69, "density_g_per_cm3": 9.09, "volume_Å3_per_atom": 12.88, "magnetic_order": "none", "formation_energy_with_spin_orbit_eV_per_atom": -2.808, "band_gap_with_spin_orbit_eV": 2.7, "least_direct_gap_with_spin_orbit_eV": 2.7, "dimensions_of_bonding": 3, "is_polar": false, "nearest_neighbours_Å": {"Hf–N": 2.11, "Hf–F": 2.18}, "neighbours": {"Hf": "4 N (2 at 2.11 and 2 at 2.13 Å) and 2 F at 2.18 Å [HfN₄F₂ octahedron, angles 79 to 103°]", "N": "4 Hf (2 at 2.11 and 2 at 2.13 Å)", "F": "2 Hf at 2.18 Å (100° apart)"}, "shortest_distances_of_other_pairs_Å": {"Hf–Hf": 3.22}, "lowest_mixture_of_other_formulas": [{"formula": "Hf3N4", "space_group": "Pnma", "share_of_atoms": 0.583, "formation_energy_eV_per_atom": -1.947, "structure_is_from": "the Materials Project"}, {"formula": "HfF4", "space_group": "P2_1/c", "share_of_atoms": 0.417, "formation_energy_eV_per_atom": -4.119, "structure_is_by_analogy": true}], "energy_above_that_mixture_meV_per_atom": 39}, "notes_on_the_results": {"notes": ["Through its 4 N and 2 F, Hf shares edges with 6 Hf, and corners with 2 Hf (Hf–N–Hf 151°).", "The strongest bonds, judged by their lengths, form layers, but the longer bonds between those, of which the shortest is Hf–F at 3.16 Å, add up to enough for the network to count as three-dimensional. They wouldn't if all were about 0.1 Å longer, so calling it three-dimensional says little about how firmly the layers hold.", "The crystal lies 85 meV per atom above another structure of this formula, one built by analogy with a form of ZrNF, in space group P2_1/c. That structure has a formation energy of −2.898 eV per atom and 12.2 Å³ per atom, and is listed with 12 atoms in its primitive cell. On its own mesh of k-points, that structure's gap is 2.9 eV in r²SCAN+rVV10.", "The HfF₄ in the mixture lies 9 meV per atom below a measured form, which is in space group C2/c (COD 1539700).", "No moments survive from a start with parallel spins.", "The band gap is direct, at Γ. The valence bands are as high at the zone-boundary point k = (0, 0, 0.5), to within 0.01 eV. Here k is in the reciprocal axes of the conventional cell."]}, "run_times": {"relaxation_and_ground_state": ["The learned potential PET-MAD, first guess at the structure, which DFT may not use (6 atoms): 16 s on 4 vCPUs (AMD EPYC).", "r²SCAN+rVV10 single point, 2 runs (6 atoms): 5 s (72 k-points) and 10 s (120 k-points, spin-polarised) on 4 vCPUs.", "r²SCAN+rVV10 relaxation (6 atoms, 120 k-points, 9 steps): 20 s on 4 vCPUs (Intel Xeon).", "r²SCAN+rVV10 relaxation (6 atoms, 480 k-points, 3 steps): 11 s on 16 vCPUs (Intel Xeon).", "r²SCAN+rVV10 single point with band energies, 2 runs (6 atoms, 120 k-points): 6 s (bands at 14 k-points) and 9 s (bands at 150 k-points) on 4 vCPUs (AMD EPYC).", "r²SCAN+rVV10+SOC single point with band energies (6 atoms, 72 k-points, bands at 14 k-points): 10 s on 4 vCPUs (AMD EPYC).", "Together these used 8.0 vCPU-minutes."]}}